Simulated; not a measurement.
{"formula": "NiCO3", "space_group": "R-3c", "property": "the elastic constants, and the bulk, shear and Young's moduli", "method": {"name": "small strains, starting from the crystal as relaxed in r²SCAN+D3", "program": "our DFT code", "run_in": "r²SCAN+D3", "as_run": ["Our DFT code strained the relaxed crystal, in r²SCAN+D3."], "by_quantity": ["bulk modulus: r²SCAN+D3, Hill's mean"], "in_general": "The cell is strained slightly along each independent direction, its atoms are relaxed, and the elastic constants are read from the stresses, in the ground state's own method and magnetic order. The moduli are Hill's means for a dense polycrystal at 0 K. They say how a perfect crystal gives at first, and nothing of when it yields or breaks. Our DFT code, VASP or ABINIT gives the forces and stresses, and our own scripts fit the constants to them. Outside our DFT code they also relax the atoms, and they correct VASP's stress for its cutoff."}, "notes": ["Our DFT code strained the relaxed crystal, in r²SCAN+D3."], "caution": "Some of these results are doubtful; see the notes after them.", "values": {"bulk_modulus_in_GPa": 152, "shear_modulus_in_GPa": 80, "Young's_modulus_in_GPa": 205}, "structure": {"cell": {"a": 4.585, "c": 14.563}, "sites": [["Ni", "6b", 0, 0, 0], ["C", "6a", 0, 0, 0.25], ["O", "18e", 0.2799, 0, 0.25]], "relaxed_in": "r²SCAN+D3", "starting_structure": "a measured one from the Crystallography Open Database"}, "notes_on_the_results": {"notes": ["Elastic constants in GPa (atoms relaxed under strains of about 1%, x along a and y in the plane of a and b): C₁₁ = 323, C₁₂ = 111, C₁₃ = 93.3, C₃₃ = 184, C₄₄ = 71.3, C₁₄ = 25.2.", "A polycrystal, by Hill's mean: bulk modulus 152 GPa, shear modulus 80.2 GPa, Young's modulus 205 GPa, Poisson's ratio 0.28."], "on_the_method": {"caveats": ["D3's coefficients change steeply with this crystal's size, which may have given it a false cell, energy, modulus or magnetic order."]}}, "run_times": {"this_calculation": ["Our DFT code, r²SCAN+D3 relaxation in a fixed cell for the elastic constants, 5 runs (10 atoms, 200 k-points, spin-polarised): from 10 s (3 steps) to 2.0 min (6 steps) on 16 vCPUs (AMD EPYC), summing to 4.1 min."]}}